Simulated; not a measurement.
{"formula": "Ga2VO4", "space_group": "Imma", "property": "surface energy and work function", "of": {"face": "(1 0 1)", "termination": "half a plane of V, with Ga at 0.64 Å beneath it as cut"}, "method": {"name": "r²SCAN on a slab", "program": "dft", "known_error": "In our r²SCAN tests on four faces of Fe and Ni, work functions were 0.25 to 1.0 eV too low, and Fe's mean surface energy matched measurement; other magnets' are untested."}, "notes": ["The slab was started in the crystal's magnetic order, and no other was tried at the face.", "The surface stress is rough: in our test on one face of a metal, it went from 0.8 to 1.9 N/m with the mesh and the thickness.", "The moments are sizes, for each element's outermost atoms, however deep those lie. Each is within a sphere whose radius is about 0.4 of its atom's shortest bond, so a change in that bond at the face changes the value by that alone.", "The cut leaves half of one plane on each side, and a face that ends in a whole plane can have very different values.", "The cut breaks 9.8 V–O (2.09 to 2.10 Å) and 6.5 Ga–O (1.90 Å) bonds per nm², for the two new faces together.", "The slab's atoms weren't shaken in DFT, so any distortion that orders the orbitals at the face may have been missed. In our tests with a U on six faces whose ions have a choice of orbitals, shaking lowered two surface energies, by 12 and 23%.", "The slab is bare and stoichiometric. A learned potential (PET-OMat) chose its cut and starting positions, from which r²SCAN relaxed it. A reconstruction may have been missed, and no other thickness was tried.", "The remaining notes are on the crystal's structure and ground state.", "Without a U, r²SCAN can turn an insulating oxide or halide with moments into a metal.", "r²SCAN can give a metal moments that are too large, or that the real one lacks, and can choose the wrong order."], "caution": "Some of these results are doubtful; see the notes after them.", "values": {"surface_energy_J_per_m2": 1.21, "work_function_eV": 4.14, "tensile_surface_stress_averaged_over_directions_N_per_m": 2.4, "outer_atoms_move_out_from_slab_middle_A": {"V": -0.08}, "moment_within_spheres_of_topmost_atoms_μB": {"V": 2.07}, "their_moment_within_spheres_in_the_crystal_μB": {"V": 2.08}}, "structure": {"cell": {"a": 5.734, "b": 6.034, "c": 8.425}, "sites": [["Ga", "4a", 0, 0, 0], ["Ga", "4e", 0, 0.25, 0.6347], ["V", "4c", 0.25, 0.25, 0.25], ["O", "8h", 0, -0.0012, 0.2341], ["O", "8i", 0.2356, 0.25, 1.0005]], "relaxed_in": "r²SCAN", "starting_structure": "a calculated one from the Alexandria database", "slab": {"atoms": 84, "thickness_A": 14.2, "surface_cell": {"a": 6.03, "b": 10.19, "gamma": 90.0}}}, "ground_state": {"method": "r²SCAN", "program": "dft", "energy_above_hull_meV_per_atom": 73, "magnetic_order": "antiferromagnetic"}, "notes_on_the_results": {"notes": ["The final run leaves forces of up to 0.33 eV/Å, so the slab isn't fully relaxed.", "In r²SCAN+U (U = 1 eV on V) the crystal is a metal. Here it's relaxed and cut without the U, which our slabs keep only for closed shells, or for magnets with a clear gap. The slab's d or f electrons may still have settled in other orbitals than the crystal's, which isn't checked directly.", "Another cut of this face gives 1.2 J/m², as the mean of its two sides."]}, "run_times": {"this_property": ["The learned potential PET-OMat, first guess at the structure, which DFT may not use (28 atoms): 8 s on 4 vCPUs (Intel Xeon).", "The learned potential PET-OMat, screening and relaxations of candidate slabs, 4 runs: from 99 s (at most 96 atoms, 1 face) to 3.9 min (at most 155 atoms, 5 faces) on 16 vCPUs (AMD EPYC), summing to 10 min.", "r²SCAN relaxation in a fixed cell, 6 runs (spin-polarised, cell with vacuum): from 89 s (56 atoms, 42 k-points, 5 steps) to 9.7 min (84 atoms, 24 k-points, 7 steps) on 16 vCPUs (AMD EPYC), summing to 33 min.", "r²SCAN single point, 9 runs (spin-polarised): from 46 s (28 atoms, 720 k-points) to 8.7 min (84 atoms, 54 k-points, cell with vacuum) on 16 vCPUs (AMD EPYC), summing to 43 min.", "Together these used 23 vCPU-hours.", "These runs were for 6 cuts of its faces together."]}}